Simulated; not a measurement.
{"formula": "Rb2MnIr3O12", "space_group": "R-3m", "property": "relaxed structure and formation energy", "method": {"name": "r²SCAN", "program": "Our DFT code, and our DFT code for spin–orbit coupling, in r²SCAN's locally collinear form", "known_error": "On oxides and halides in our tests, it missed measured formation enthalpies by 0.07 eV per atom and volumes by 1% on average. Its competing phases and elements may have used any of our builds. Put on one zero, their energies agreed within 0.13 meV per atom in nine of ten, but about one magnetic run in fifty ended in another state."}, "notes": ["A learned potential took the relaxation's first steps, and DFT finished it. No distortion of lower symmetry was looked for, except any that an order of spins or orbitals brings, so the crystal may be unstable against one.", "The values with spin–orbit coupling rest on a further run, with no atom moved and the spins started along c. All the others leave it out. In our tests on six compounds, our DFT code and VASP differed by 0.01 eV per atom on average in the coupling's effect on the formation energy.", "The hull is built from a list of measured and predicted phases of these elements, in the same method. Most of those were relaxed by a learned potential and then loosely by DFT, which in a few left the potential's cell as it was.", "In our tests the cohesive energies of 22 transition metals missed by 0.4 eV per atom on average, and a compound carries its elements' errors in proportion.", "The states at the Fermi level are averaged over about 0.1 eV.", "A label such as O1 counts that element's sites, in the structure's order.", "Our list of phases has no other structure of this formula, so none was compared.", "Without a U, r²SCAN can turn an insulating oxide or halide with moments into a metal.", "The magnetic orders were compared without spin–orbit coupling, which is strong on Ir, and can change which is lowest.", "r²SCAN can give a metal moments that are too large, or that the real one lacks, and can choose the wrong order."], "structure": {"cell": {"a": 7.104, "c": 17.117}, "sites": [["Rb", "6c", 0, 0, 0.37], ["Mn", "3a", 0, 0, 0], ["Ir", "9d", 0.5, 0, 0.5], ["O", "18h", 0.1246, 0.8754, 0.9386], ["O", "18h", 0.1304, 0.8696, 0.1935]], "relaxed_in": "r²SCAN", "before_relaxation": {"source": "a calculated one from the Alexandria database", "space_group": "R-3m", "cell": {"a": 7.224, "c": 17.381}, "sites": [["Rb", "6c", 0, 0, 0.3742], ["Mn", "3a", 0, 0, 0], ["Ir", "9d", 0.5, 0, 0.5], ["O", "18h", 0.1297, 0.8703, 0.9394], ["O", "18h", 0.1315, 0.8685, 0.1895]]}}, "values": {"formation_energy_eV_per_atom": -1.163, "energy_above_hull_meV_per_atom": 33, "cohesive_energy_eV_per_atom": 4.51, "band_gap_eV": 0.0, "states_at_fermi_level_per_eV_per_atom": 0.46, "unenhanced_sommerfeld_coefficient_mJ_per_K2_per_mol_of_atoms": 1.09, "density_g_per_cm3": 6.62, "volume_Å3_per_atom": 13.85, "magnetic_order": "ferrimagnetic", "kind_of_order_is_decided_in_this_method": true, "net_moment_μB_per_formula_unit": 2.52, "formation_energy_with_spin_orbit_eV_per_atom": -1.181, "band_gap_with_spin_orbit_eV": 0.0, "states_at_fermi_level_with_spin_orbit_per_eV_per_atom": 0.41, "dimensions_of_bonding": 3, "is_polar": false, "nearest_neighbours_Å": {"Mn–O": 1.86, "Ir–O": 1.87, "Rb–O": 3.06}, "neighbours": {"Rb": "9 O (3 at 3.06, 3 at 3.07 and 3 at 3.42 Å) [9 more O at 3.61 to 3.67 Å]", "Mn": "6 O at 1.86 Å [MnO₆ octahedron]", "Ir": "6 O (2 at 1.87 and 4 at 1.92 Å) [IrO₆ octahedron]", "O1": "1 Mn at 1.86 Å, 1 Ir at 1.87 Å (Mn–O–Ir 140°) and 1 Rb at 3.07 Å", "O2": "2 Ir at 1.92 Å (135° apart) and 2 Rb at 3.06 and 3.42 Å"}, "shortest_distances_of_other_pairs_Å": {"Mn–Ir": 3.51, "Ir–Ir": 3.55}, "lowest_mixture_of_other_formulas": [{"formula": "Rb3Mn2O8", "space_group": "R-3m", "share_of_atoms": 0.361, "formation_energy_eV_per_atom": -1.728, "structure_is_by_analogy": true}, {"formula": "IrO2", "space_group": "P4_2/mnm", "share_of_atoms": 0.333, "formation_energy_eV_per_atom": -0.949, "structure_is_from": "the Materials Project"}, {"formula": "RbIr2O6", "space_group": "Fd-3m", "share_of_atoms": 0.25, "formation_energy_eV_per_atom": -1.016, "structure_is_from": "OQMD"}, {"formula": "O2", "space_group": "C2/m", "share_of_atoms": 0.056, "formation_energy_eV_per_atom": -0.028, "structure_is_from": "the Materials Project"}], "energy_above_that_mixture_meV_per_atom": 33}, "notes_on_the_results": {"notes": ["Through its 6 O, Mn shares corners with 6 Ir. Through its 6 O, Ir shares corners with 2 Mn and 4 Ir (Ir–O–Ir 135°). That count leaves out Rb.", "The formation energy is relative to bcc Rb, antiferromagnetic δ-Mn (lower in r²SCAN than its usual form), fcc Ir and O₂ molecules.", "With the coupling, single spins ended up to 17° from their starting order and axis, so its changes include that.", "With spin–orbit coupling, Ir's spin density can point many ways within each atom, and r²SCAN has no unique form for that. The run with it takes the locally collinear form, which follows the spin's direction at each point. The gap and Ir's spin can depend strongly on that choice, and on the code. The projected form, which is our DFT code's default and takes only the spin along one axis, tends to give narrower gaps, and the multicollinear form wider ones. None is known to be the most accurate. We haven't tested this form's energies or densities of states against another code."]}, "run_times": {"relaxation_and_ground_state": ["The learned potential PET-OMat, first guess at the structure, which DFT may not use (18 atoms): 8 s on 4 vCPUs (AMD EPYC).", "Our DFT code, r²SCAN single point, 7 runs (18 atoms): from 12 s (4×4×4 k-mesh, light settings) to 24 s (4×4×4 k-mesh, spin-polarised, light settings) on 4 vCPUs (Intel Xeon), summing to 2.3 min.", "Our DFT code, r²SCAN single point, 17 runs (spin-polarised): from 7 s to 37 s (both of those: 18 atoms, 4×4×4 k-mesh, light settings) on 16 vCPUs, summing to 5.1 min.", "Our DFT code, r²SCAN relaxation, 6 runs (spin-polarised): from 26 s (18 atoms, 196 k-points, 6 steps) to 2.8 min (36 atoms, 90 k-points, 8 steps) on 16 vCPUs (Intel Xeon), summing to 7.3 min.", "Our DFT code, r²SCAN single point with band energies (18 atoms, 7×7×7 k-mesh, bands at 111 k-points, spin-polarised): 41 s on 16 vCPUs (Intel Xeon).", "Our DFT code, r²SCAN single point (18 atoms, 4×4×4 k-mesh, with the density of states on a finer mesh, spin-polarised): 71 s on 4 vCPUs (Intel Xeon).", "Our DFT code, r²SCAN+SOC single point (18 atoms, 4×4×4 k-mesh, with the density of states on a finer mesh): 12 min on 4 vCPUs (Intel Xeon).", "Together these used 4.5 vCPU-hours."]}}